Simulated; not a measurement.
{"formula": "AgSeS5", "space_group": "P-1", "property": "refractive index and optical absorption", "method": {"name": "r²SCAN+rVV10 by independent particles, moved to HSE06's gap, without excitons, local fields, phonons or spin–orbit coupling", "program": "dft", "known_error": "In our tests on 54 crystals with direct gaps over 1.2 eV, it missed the refractive index measured below the gap by 3% on average, while Abbe numbers were about a quarter too high, and absorption near the edge was often only half the measured."}, "notes": ["Local fields would lower the index and the absorption most for light polarised perpendicular to its chains.", "The onsets share the error of HSE06's gap. In our tests on 80 compounds of Cu or Ag, HSE06 missed the measured gap by 0.35 eV on average, and was usually too narrow.", "Coordinates of k are in the reciprocal axes of the conventional cell.", "The remaining notes are on the crystal's structure and ground state.", "r²SCAN+rVV10 puts Cu's and Ag's filled d levels too high, so such a compound's gap is typically 0.6 to 1.1 eV too narrow, and can close."], "caution": "Some of these results are doubtful; see the notes after them.", "structure": {"cell": {"a": 5.549, "b": 7.191, "c": 10.143, "alpha": 113.85, "beta": 99.77, "gamma": 94.29}, "sites": [["Ag", "1a", 0, 0, 0], ["Ag", "1e", 0.5, 0.5, 0], ["Se", "2i", 0.0684, 0.2748, 0.9052], ["S", "2i", 0.0965, 0.0769, 0.673], ["S", "2i", 0.2879, 0.4654, 0.6116], ["S", "2i", 0.3899, 0.0714, 0.1763], ["S", "2i", 0.4048, 0.2236, 0.6512], ["S", "2i", 0.3462, 0.714, 0.818]], "relaxed_in": "r²SCAN+rVV10", "starting_structure": "a calculated one from the Alexandria database"}, "values": {"refractive_index_at_long_wavelengths": 3.15, "electronic_permittivity": 9.94, "refractive_index_at_589_nm": 2.24, "refractive_index_at_589_nm_by_polarisation": {"at 26° from a": 1.61, "at 25° from c": 2.14, "at 43° from b": 2.83}, "birefringence_at_long_wavelengths": 1.272, "birefringence_at_589_nm": 1.226, "abbe_number": null, "onset_of_direct_absorption_at_1_per_μm_eV": 0.93, "onset_above_band_gap_eV": 0.01, "onset_of_direct_absorption_at_10_per_μm_eV": 1.02, "direct_absorption_at_589_nm_per_μm": 8.1, "efficiency_of_an_ideal_solar_cell_0.5_μm_thick_by_direct_absorption_percent": 30.3}, "ground_state": {"method": "r²SCAN+rVV10", "program": "dft", "energy_above_hull_meV_per_atom": 120, "magnetic_order": "none"}, "notes_on_the_results": {"notes": ["Every transition is moved up by 0.34 eV, which makes the least direct gap 0.93 eV, as in HSE06. That is also its band gap.", "The transition across r²SCAN+rVV10's least direct gap, at the zone-boundary point k = (0.5, 0, −0.5), is weak: its Kane energy 2|p|²/m is 0.92 eV, as a mean over polarisations. The first transition at that point whose mean Kane energy is 1 eV or more lies 2.60 eV higher. But absorption is strong just above that gap, so the transition across the least direct gap doesn't describe the edge.", "Some polarisation reaches 1 per μm at 0.93 eV, and at 1.18 eV all of them do, a spread of 0.24 eV. The first polarisation lies at 43° from b and the last at 43° from b, 82° apart.", "Up to 8 eV, the mean ε₂, smoothed by 0.1 eV, has peaks of 11 at 1.1 eV, 9.1 at 1.5 eV and 5.5 at 4.5 eV.", "Light of 589 nm lies above the direct gap, so the index there is the real part of a complex one, which we haven't tested and which can change fast with the wavelength. The mean index rises by 1.0105 from 656 to 486 nm, for an Abbe number of 1.2, which doesn't count, since the crystal absorbs at or near those wavelengths.", "Sunlight (AM1.5G) offers 51.9 mA/cm² above the band gap of 0.93 eV, of which a film 500 nm thick on a mirror, with no reflection at its front, absorbs 51.5. With only the radiative loss of a perfect absorber with that gap, a film's efficiency would be 30.3%.", "The remaining notes are on the crystal's structure and ground state.", "The crystal's relaxation moved far from the starting structure."]}, "run_times": {"this_property": ["HSE06 single point with band energies (14 atoms, 54 k-points, bands at 7 k-points): 23 s on 32 vCPUs (AMD EPYC).", "HSE06 single point (14 atoms, 54 k-points): 19 s on 32 vCPUs (AMD EPYC).", "r²SCAN+rVV10 single point with independent-particle optics (14 atoms, 96 k-points, 131 bands, k·p interpolation between the k-points): 34 s on 16 vCPUs (AMD EPYC).", "r²SCAN+rVV10 single point with independent-particle optics (14 atoms, 96 k-points, 1 k-point for the optics, 22 empty bands): 24 s on 16 vCPUs (AMD EPYC).", "Together these used 38 vCPU-minutes."]}}